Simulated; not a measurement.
{"formula": "AgZn2AlS4", "space_group": "I-42m", "property": "piezoelectric response", "method": {"name": "r²SCAN, from the Berry phases and stresses of strained cells, the Born charges and the vibrations at Γ, at 0 K", "program": "dft", "known_error": "In our tests of r²SCAN on three crystals like wurtzite, d₃₃ was 2 to 20% from the measured one, and a soft crystal's coefficients, or those whose electrons' and atoms' parts largely cancel, can be much further off."}, "notes": ["The coefficients are the independent ones of one domain, in Voigt's notation, with x along a and y in the plane of a and b. e is for a held strain, and d for a free crystal.", "The remaining notes are on the crystal's structure and ground state.", "r²SCAN puts Cu's and Ag's filled d levels too high, so such a compound's gap is typically 0.6 to 1.1 eV too narrow, and can close."], "caution": "Some of these results are doubtful; see the notes after them.", "values": {"largest_longitudinal_e_C_per_m2": 0.2, "largest_longitudinal_d_pC_per_N": 2.5, "largest_shear_d_pC_per_N": 5.2, "size_of_hydrostatic_d_pC_per_N": 0.0, "largest_longitudinal_g_mV_m_per_N": 34.0, "largest_thickness_coupling_k2_percent": 0.4, "largest_shear_thickness_coupling_k2_percent": 1.4, "largest_clamped_film_e31f_C_per_m2": 0.2, "largest_harvesting_figure_GPa": 0.5, "e_C_per_m2": {"e14": -0.2, "e36": -0.11}, "d_pC_per_N": {"d14": -5.2, "d36": -2.6}, "elastic_constants_GPa": {"C11": 99.6, "C12": 63.2, "C13": 64.6, "C33": 97.2, "C44": 38.4, "C66": 40.4}}, "structure": {"cell": {"a": 5.538, "c": 10.63}, "sites": [["Ag", "2a", 0, 0, 0], ["Zn", "4d", 0, 0.5, 0.25], ["Al", "2b", 0, 0, 0.5], ["S", "8i", 0.2292, 0.2292, 0.3711]], "relaxed_in": "r²SCAN", "starting_structure": "a calculated one from the Alexandria database"}, "ground_state": {"method": "r²SCAN", "program": "dft", "energy_above_hull_meV_per_atom": 13, "magnetic_order": "none"}, "notes_on_the_results": {"notes": ["The longitudinal e is largest in size along (x, y, z) = (0.58, 0.58, 0.58), at −0.20 C/m². Of that, +0.70 comes from the electrons with the atoms held, and −0.90 from the atoms' shifts.", "A plate's most nearly longitudinal thickness vibration has a coupling k² of up to 0.4%, with the plate's normal along (x, y, z) = (0.58, 0.58, 0.58). Along it, the static permittivity with the cell held is 8.3, and the stiffness against stretching is 128 GPa. A shear thickness vibration's k² is up to 1.4%, with the normal along the lattice's [110]. Its motion is along (x, y, z) = (0.00, 0.00, 1.00), with an e of 0.20 C/m² in size and a stiffness at zero field of 38.4 GPa. The static permittivity along that normal is 8.3.", "In a film that its substrate holds in the plane, the transverse coefficient e₃₁,f, which is the charge on its faces for a stretch in the plane, is up to 0.20 C/m² in size, with the film's normal along a. With that normal, e₃₁,f is −0.20 C/m² for a stretch along (x, y, z) = (0.00, 0.71, 0.71), against +0.20 for one across that. Of the −0.20, +0.59 comes from the electrons with the atoms held, and −0.79 from the atoms' shifts. The harvesting figure e₃₁,f²/ε is up to 0.5 GPa, with the normal along (x, y, z) = (0.56, 0.56, 0.61), where the film's relative permittivity is 8.3.", "In size, the largest longitudinal d is 2.5 pC/N, along (x, y, z) = (0.58, 0.58, 0.58). The largest voltage coefficient g of a plate with electrodes on its faces, which is d over the free crystal's permittivity, both along its normal, is 34.0 mV m/N, along (x, y, z) = (0.57, 0.57, 0.58). The largest shear coefficient of any cut is 5.2 pC/N in size, with the field along a, and the shear in the plane normal to the field. The crystal isn't polar, so an equal pressure on all sides gives no polarisation.", "The electrons' and the atoms' parts largely cancel, so e and the figures that follow from it are rough."]}, "run_times": {"this_property": ["r²SCAN DFPT Γ-point phonons, permittivity and Born charges with their ground state (8 atoms, 5×5×5 k-mesh, further k-points of its own for the field's response): 22 s on 16 vCPUs (AMD EPYC).", "r²SCAN single point with Berry-phase polarisation, 5 runs (8 atoms, 5×5×5 k-mesh): 15 to 24 s each on 4 vCPUs (AMD EPYC), summing to 1.7 min.", "Together these used 13 vCPU-minutes."]}}